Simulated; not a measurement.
{"formula": "MgNiSnO4", "space_group": "Imma", "property": "surface energy and band edges", "of": {"face": "(0 1 1)", "termination": "half a plane of Sn, with Mg at 0.58 Å beneath it as cut"}, "method": {"name": "r²SCAN+U (U = 2.4 eV on Ni) on a slab", "program": "dft"}, "notes": ["The cut leaves half of one plane on each side, and a face that ends in a whole plane can have very different values.", "The cut breaks 9.4 Sn–O (2.03 to 2.09 Å) and 6.3 Mg–O (1.99 Å) bonds per nm², for the two new faces together.", "With a U, the d or f electrons at a face may have several states, and no other was sought.", "The slab is bare and stoichiometric. A learned potential (PET-OMat) chose its cut and starting positions, from which r²SCAN+U relaxed it, with its middle held.", "The values leave out spin–orbit coupling.", "The remaining notes are on the crystal's structure and ground state.", "In our tests on oxides of divalent Mn or Ni, the gap in r²SCAN with a U was mostly too narrow, by up to 1.8 eV.", "r²SCAN+U can choose the wrong magnetic order, or give one to a crystal that really has none."], "caution": "Some of these results are doubtful; see the notes after them.", "structure": {"cell": {"a": 6.034, "b": 6.218, "c": 8.562}, "sites": [["Mg", "4e", 0, 0.25, 0.6344], ["Ni", "4c", 0.25, 0.25, 0.25], ["Sn", "4a", 0, 0, 0], ["O", "8h", 0, 0.0173, 0.2369], ["O", "8i", 0.2327, 0.25, 0.0035]], "relaxed_in": "r²SCAN+U (U = 2.4 eV on Ni)", "starting_structure": "a calculated one from the Alexandria database", "slab": {"atoms": 112, "thickness_A": 20.1, "surface_cell": {"a": 6.03, "b": 10.58, "gamma": 90.0}}}, "values": {"surface_energy_J_per_m2": null, "ionisation_energy_eV": null, "electron_affinity_eV": null}, "ground_state": {"method": "r²SCAN+U", "program": "dft", "energy_above_hull_meV_per_atom": 12, "magnetic_order": "antiferromagnetic"}, "notes_on_the_results": {"notes": ["The slab, or the cell that it's set against, may not have kept the crystal's state of spins and orbitals, since the slab has under a quarter of that cell's gap. So its figures are unreliable, and none is given as a value."], "on_the_method": {"known_error": "None applies, since it gives no value."}}, "run_times": {"this_property": ["The learned potential PET-OMat, first guess at the structure, which DFT may not use (28 atoms): 8 s on 4 vCPUs (Intel Xeon).", "The learned potential PET-OMat, screening and relaxations of candidate slabs, 4 runs: from 2.5 min (at most 96 atoms, 1 face) to 6.3 min (at most 200 atoms, 6 faces) on 16 vCPUs (AMD EPYC), summing to 18 min.", "r²SCAN+U relaxation in a fixed cell, 10 runs (spin-polarised, cell with vacuum): from 92 s (84 atoms, 4 k-points, 5 steps) to 8.9 min (112 atoms, 24 k-points, 6 steps) on 16 vCPUs (AMD EPYC), summing to 37 min.", "r²SCAN+U single point, 16 runs (spin-polarised): from 11 s (28 atoms, 54 k-points) to 18 min (112 atoms, 54 k-points, cell with vacuum) on 16 vCPUs (AMD EPYC), summing to 65 min.", "r²SCAN+U single point, 2 runs (28 atoms, 40 k-points, spin-polarised): 30 to 32 s each on 4 vCPUs (AMD EPYC).", "r²SCAN+U single point with band energies, 3 runs (spin-polarised, cell with vacuum): from 8.5 min (140 atoms, 8 k-points, bands at 14 k-points) to 18 min (140 atoms, 9 k-points, bands at 20 k-points) on 16 vCPUs, summing to 36 min.", "r²SCAN+U single point with band energies (28 atoms, 24 k-points, bands at 1 k-point, spin-polarised): 18 s on 4 vCPUs (AMD EPYC).", "HSE06 single point, 3 runs (spin-polarised): from 42 s (28 atoms, 24 k-points) to 7.1 min (84 atoms, 4 k-points, cell with vacuum) on 16 vCPUs (AMD EPYC), summing to 12 min.", "HSE06 single point, unfinished, 2 runs (84 atoms, 8 k-points, spin-polarised, cell with vacuum): 5.0 h each on 32 vCPUs (AMD EPYC).", "Together these used 365 vCPU-hours.", "These runs were for 4 cuts of its faces together."]}}